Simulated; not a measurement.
{"formula": "SrCuSn6", "space_group": "P4/mmm", "property": "relaxed structure and formation energy", "method": {"name": "r²SCAN", "program": "dft", "known_error": "On alloys and other crystals with few anions or none in our tests, it missed measured formation enthalpies by 0.05 eV per atom and volumes by 1.5% on average. Its competing phases and elements may have used any of our builds. Put on one zero, their energies agreed within 0.13 meV per atom in nine of ten, but about one magnetic run in fifty ended in another state."}, "notes": ["A learned potential took the relaxation's first steps, and DFT finished it. No distortion of lower symmetry was looked for, except any that an order of spins or orbitals brings, so the crystal may be unstable against one.", "The values with spin–orbit coupling rest on a further run, with no atom moved. All the others leave it out.", "The hull is built from a list of measured and predicted phases of these elements, in the same method. Most of those were relaxed by a learned potential and then loosely by DFT, which in a few left the potential's cell as it was.", "In our tests the cohesive energies of 22 transition metals missed by 0.4 eV per atom on average, and a compound carries its elements' errors in proportion.", "The states at the Fermi level are averaged over about 0.1 eV.", "A label such as Sn1 counts that element's sites, in the structure's order.", "The formation energy is relative to fcc Sr (ferromagnetic in r²SCAN, unlike the real metal; the moments lower that metal by about 8 meV per Sr atom), fcc Cu and grey Sn.", "Our list of phases has no other structure of this formula, so none was compared.", "r²SCAN puts grey tin, the reference for Sn, about 0.1 eV per atom too far below white tin, the metal (against the real difference in Mehl et al., arXiv:2010.07168). So a metal's formation energy can be about 0.1 eV too high for each Sn atom, as our fit to measured intermetallics also finds, with a wide scatter. That changes its energy above the hull only where elemental Sn is a competing phase."], "values": {"formation_energy_eV_per_atom": -0.066, "energy_above_hull_meV_per_atom": 167, "cohesive_energy_eV_per_atom": 3.22, "band_gap_eV": 0.0, "states_at_fermi_level_per_eV_per_atom": 0.45, "unenhanced_sommerfeld_coefficient_mJ_per_K2_per_mol_of_atoms": 1.05, "density_g_per_cm3": 6.32, "volume_Å3_per_atom": 28.34, "magnetic_order": "none", "formation_energy_with_spin_orbit_eV_per_atom": -0.064, "band_gap_with_spin_orbit_eV": 0.0, "states_at_fermi_level_with_spin_orbit_per_eV_per_atom": 0.45, "dimensions_of_bonding": 3, "is_polar": false, "nearest_neighbours_Å": {"Cu–Sn": 2.84, "Sn–Sn": 3.08, "Sr–Sn": 3.65}, "neighbours": {"Sr": "8 Sn at 3.65 Å [8 more Sn at 4.28 Å]", "Cu": "8 Sn at 2.84 Å [cube]", "Sn1": "5 Sn (1 at 3.08 and 4 at 3.10 Å) and 4 Sr at 3.65 Å", "Sn2": "2 Cu at 2.84 Å and 7 Sn (2 at 3.10, 1 at 3.21 and 4 at 3.31 Å)"}, "lowest_mixture_of_other_formulas": [{"formula": "SrCuSn2", "space_group": "Cmcm", "share_of_atoms": 0.5, "formation_energy_eV_per_atom": -0.466, "structure_is_from": "the Materials Project"}, {"formula": "Sn", "share_of_atoms": 0.5}], "energy_above_that_mixture_meV_per_atom": 167}, "structure": {"cell": {"a": 4.675, "c": 10.371}, "sites": [["Sr", "1a", 0, 0, 0], ["Cu", "1b", 0, 0, 0.5], ["Sn", "2h", 0.5, 0.5, 0.1485], ["Sn", "4i", 0, 0.5, 0.3453]], "relaxed_in": "r²SCAN", "before_relaxation": {"source": "a calculated one from the Alexandria database", "space_group": "P4/mmm", "cell": {"a": 4.651, "c": 10.706}, "sites": [["Sr", "1a", 0, 0, 0], ["Cu", "1b", 0, 0, 0.5], ["Sn", "2h", 0.5, 0.5, 0.1451], ["Sn", "4i", 0, 0.5, 0.344]]}}, "notes_on_the_results": {"notes": ["No moments survive from a start with parallel spins."]}, "run_times": {"relaxation_and_ground_state": ["The learned potential PET-MAD, first guess at the structure, which DFT may not use (8 atoms): 19 s on 4 vCPUs (AMD EPYC).", "r²SCAN single point, 4 runs (8 atoms): from 10 s (144 k-points, light settings) to 15 s (384 k-points) on 4 vCPUs (Intel Xeon), summing to 53 s.", "r²SCAN relaxation (8 atoms, 192 k-points, 4 steps): 19 s on 4 vCPUs (Intel Xeon).", "r²SCAN relaxation (8 atoms, 384 k-points, 4 steps): 11 s on 16 vCPUs (Intel Xeon).", "r²SCAN single point with band energies (8 atoms, 196 k-points, bands at 121 k-points): 6 s on 16 vCPUs (Intel Xeon).", "r²SCAN single point with density of states (8 atoms, 72 k-points, 576-point k-mesh for the density of states): 22 s on 4 vCPUs (Intel Xeon).", "r²SCAN+SOC single point with density of states (8 atoms, 72 k-points, 576-point k-mesh for the density of states): 22 s on 16 vCPUs (Intel Xeon).", "Together these used 18 vCPU-minutes."]}}